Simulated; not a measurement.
{"formula": "YB6", "space_group": "Pm-3m", "property": "the elastic constants, and the bulk, shear and Young's moduli", "method": {"name": "small strains, starting from the crystal as relaxed in BLYP", "program": "our DFT code", "run_in": "BLYP", "as_run": ["Our DFT code strained the relaxed crystal, in BLYP."], "in_general": "The cell is strained slightly along each independent direction, its atoms are relaxed, and the elastic constants are read from the stresses, in the ground state's own method and magnetic order. The moduli are Hill's means for a dense polycrystal at 0 K. They say how a perfect crystal gives at first, and nothing of when it yields or breaks. Our DFT code, VASP or ABINIT gives the forces and stresses, and our own scripts fit the constants to them. Outside our DFT code they also relax the atoms, and they correct VASP's stress for its cutoff."}, "notes": ["Our DFT code strained the relaxed crystal, in BLYP."], "caution": "Some of these results are doubtful; see the notes after them.", "values": {"bulk_modulus_in_GPa": 165, "shear_modulus_in_GPa": 78, "Young's_modulus_in_GPa": 202}, "structure": {"cell": {"a": 4.122}, "sites": [["Y", "1a", 0, 0, 0], ["B", "6f", 0.199, 0.5, 0.5]], "relaxed_in": "BLYP", "starting_structure": "a calculated one from the Materials Project"}, "notes_on_the_results": {"notes": ["Elastic constants in GPa (atoms relaxed under strains of about 2%): C₁₁ = 437, C₁₂ = 29.5, C₄₄ = 35.7.", "A polycrystal, by Hill's mean: bulk modulus 165 GPa, shear modulus 78.1 GPa, Young's modulus 202 GPa, Poisson's ratio 0.30. The crystal is so anisotropic that the mean is only a rough guide, since Reuss's and Voigt's bounds put the shear modulus between 53.2 and 103 GPa."]}, "run_times": {"this_calculation": ["Our DFT code, BLYP relaxation in a fixed cell for the elastic constants, 2 runs (7 atoms, 17×17×17 k-mesh, 5 steps): 11 to 37 s each on 16 vCPUs."]}}